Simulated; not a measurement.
{"formula": "Co8PdS8", "space_group": "Fm-3m", "property": "band gap", "method": {"name": "HSE06, without phonons or spin–orbit coupling", "program": "dft", "known_error": "In our tests HSE06 left no gap in two magnets that are measured to have one of about 1 eV or more."}, "notes": ["The calculation keeps the crystal's symmetry, so it could miss a gap that needs orbitals or charges to order, or atoms to pair."], "caution": "Some of these results are doubtful; see the notes after them.", "structure": {"cell": {"a": 9.933}, "sites": [["Co", "32f", 0.3736, 0.3736, 0.3736], ["Pd", "4a", 0, 0, 0], ["S", "8c", 0.25, 0.25, 0.25], ["S", "24e", 0.2493, 0, 0]], "relaxed_in": "r²SCAN", "starting_structure": "a calculated one from the Open Quantum Materials Database"}, "values": {"band_gap_eV": 0.0, "sizes_of_the_largest_moments_within_atomic_spheres_μB": {"Co": 1.88, "S": 0.13}}, "ground_state": {"method": "r²SCAN", "program": "dft", "energy_above_hull_meV_per_atom": 53, "band_gap_eV": 0.0, "magnetic_order": "antiferromagnetic", "kind_of_order_is_decided_in_this_method": false}, "notes_on_the_results": {"notes": ["The moments change markedly in HSE06: one on Co is 1.88 μB, against 0.54 μB in r²SCAN.", "HSE06's run for the gap ends with other moments than the ground state's: the net moment per formula unit goes from 0.00 to 0.83 μB.", "The remaining notes are on the crystal's structure and ground state.", "The magnetic order is undecided, since the lowest states are too close to rank with confidence. DFT often gives a metal weak moments that the real one lacks, so this one's may not be real."]}, "run_times": {"this_property": ["HSE06 single point with band energies (17 atoms, 75 k-points, bands at 5 k-points, spin-polarised): 42 min on 16 vCPUs (AMD EPYC).", "PBEsol+U single point, 2 runs (17 atoms, 2×2×2 k-mesh, spin-polarised): 33 to 64 s each on 4 vCPUs (AMD EPYC).", "PBEsol+U search for the lowest filling of the orbitals (17 atoms, 2×2×2 k-mesh, spin-polarised, light settings): 9.6 min on 4 vCPUs (AMD EPYC).", "PBEsol+U single point, 3 runs (17 atoms, 2×2×2 k-mesh, spin-polarised): 19 s to 1.7 min each on 4 vCPUs (AMD EPYC), summing to 3.0 min.", "HSE06 single point with band energies, with its SCF unconverged, 2 runs (17 atoms, 75 k-points, bands at 5 k-points, spin-polarised): 4.0 to 15 min each on 16 vCPUs (AMD EPYC).", "Together these used 17 vCPU-hours."]}}